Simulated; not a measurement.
{"material": "amorphous Ta₀.₉Sm₀.₁O₂.₄ on monolayer WS₂", "family": "amorphous insulators on monolayer channels", "design": {"channel": "WS2", "host": "Ta", "guest": "Sm", "share": 0.1, "nitrogen": 0}, "what": "one periodic stack of amorphous Ta₀.₉Sm₀.₁O₂.₄ and monolayer WS₂, with two interfaces", "formula": "Sm3Ta27W12H8O76S24", "method": "A stack is periodic, with one perfect trigonal prismatic sheet of 12 formula units between the two faces of a film of the insulator. The film was melted and quenched alone by the learned potential PET-MAD, with every mass set to 25 u, and four hydrogens on each face, which extra anions balance (two H₂O in an oxide). Restraints kept it within 21 Å, the anions apart, and each hydrogen on an anion near its face. That potential, with D3's dispersion, laid the sheet on the film and set the stack's height. Then r²SCAN+rVV10 relaxed its atoms for up to about eight steps at Γ, and r²SCAN at one other k-point lined up the sheet and the film's middle by the potentials at their atoms. The insulator's edges are medians over 6 cells of the glass alone, which PET-MAD quenched and r²SCAN relaxed. They are from PBE0 with 1/ε∞ of exact exchange, in one snapshot of PET-MAD's zero-point and 300 K vibrations. The sheet is cut from the 2H crystal, as r²SCAN+rVV10 relaxes that. Its edges are the free sheet's in HSE06, each moved as spin–orbit coupling moves r²SCAN's. The code is our DFT code, but for the crystal, the spin–orbit shifts and the glass's ε∞, which are VASP's.", "check_against_measurements": {"summary": "This method failed its check, against 20 barriers for holes by photoemission on MoS₂ and WS₂ of one or more layers. A change of insulator was 1.31 eV off (root mean square), where 0.5 was allowed and predicting no change gives 1.28. The values were 1.0 eV off, and the worst, one each of TiO₂ and ZnO, 2.5 eV. Three changes of channel on silica were 0.95 eV off, against 0.57. Six conduction edges by internal photoemission were from 0.4 eV too low to 1.4 eV too high. These figures are from before hydrogen was tethered to the anions in the melt. The channel's gap, which the barrier for electrons subtracts, is unchecked, as are the density, the permittivity and the bonds.", "properties": {}}, "known_limit": "Where our DFT code holds a lanthanide's 4f shell in the core, it uses pslibrary's PAW files with an added f projector. That projector was set by agreement with VASP, so a repeat in VASP isn't wholly independent.", "caveats": ["The barriers rest on the dipoles of the film's faces, which the potential and the assumed amount of hydrogen set, and the standard errors leave that out. The potential feels no long-range field, and nothing keeps a film unpolarised. So a stack's barriers are for the film's middle, between faces whose own can differ by 2 eV. An insulator that is grown on a sheet may meet it quite differently, and its screening of the sheet's gap isn't included.", "A stack has a gap if r²SCAN gives it over 0.3 eV at its one k-point. The others are averaged in, and the mean is unsound if they are the majority.", "The learned potential treated Sm as Y. DFT has Sm with its 4f shell in the core, so the edges leave out any 4f levels.", "By our own rule, a cell is partly crystallised if its cations' strongest Bragg peak is over half a perfect crystal's. Glassy ones have 0.15 to 0.4 of it, and some lie between.", "The hybrid's gaps of these glasses can miss those of real films by about 2 eV either way. Silica's is 9.9 eV against a measured 8.9 (Afanas'ev and Stesmans, 2000).", "The quick quench leaves defects in some films, such as molecules of water, or silicon with under four anions."], "this_stack": {"electron_barrier_ev": 1.365, "hole_barrier_ev": 2.218, "r2scan_gap_at_one_k_point_ev": 2.464}, "mean_of_all_stacks": {"electron_barrier_ev": 0.81, "hole_barrier_ev": 2.774, "percent_with_a_gap": 100.0}, "partly_crystallised": false, "strongest_bragg_peak_of_the_cations": 0.264, "closest_pair_across_without_hydrogen": {"atoms": "S–O", "angstrom": 2.95}, "hydrogens_on_no_anion": 0, "quench_ps": 13.8, "structure_from_learned_potential": {"lattice_angstrom": [[10.97, 0.0, 0.0], [-5.485, 9.5, 0.0], [0.0, 0.0, 26.186]], "sites_fractional": [["W", 0.1843, 0.6676, 0.0599], ["S", 0.8518, 0.3334, 0.0006], ["S", 0.8515, 0.3341, 0.1197], ["W", 0.3511, 0.0001, 0.0599], ["S", 0.0181, 0.6664, 1.0], ["S", 0.0178, 0.6672, 0.1195], ["W", 0.1845, 0.1664, 0.0604], ["S", 0.8508, 0.8335, 0.0002], ["S", 0.8516, 0.8337, 0.1195], ["W", 0.3521, 0.5, 0.0603], ["S", 0.0189, 0.1677, 0.0006], ["S", 0.0177, 0.1671, 0.1197], ["W", 0.5179, 0.8339, 0.0598], ["S", 0.1854, 0.5004, 0.0012], ["S", 0.1849, 0.5005, 0.1191], ["W", 0.5185, 0.3333, 0.0608], ["S", 0.1846, 0.0006, 0.0003], ["S", 0.1842, 0.9997, 0.1196], ["W", 0.6848, 0.6668, 0.0601], ["S", 0.3525, 0.3329, 0.0017], ["S", 0.3509, 0.3335, 0.1202], ["W", 0.8512, 0.0001, 0.0601], ["S", 0.517, 0.666, 0.0004], ["S", 0.518, 0.6676, 0.1193], ["W", 0.6847, 0.1671, 0.0603], ["S", 0.3509, 0.8331, 0.0002], ["S", 0.3514, 0.834, 0.1194], ["W", 0.8514, 0.5004, 0.0599], ["S", 0.5186, 0.1673, 0.0006], ["S", 0.5179, 0.1662, 0.12], ["W", 0.0176, 0.8331, 0.0597], ["S", 0.6839, 0.4995, 0.0006], ["S", 0.6854, 0.5009, 0.1199], ["W", 0.0174, 0.3331, 0.0601], ["S", 0.685, 0.001, 0.0004], ["S", 0.6844, 0.0005, 0.1198], ["Ta", 0.7571, 0.3016, 0.5094], ["O", 0.5603, 0.4922, 0.4255], ["Ta", 0.4925, 0.8252, 0.6304], ["O", 0.5952, 0.2504, 0.3184], ["O", 0.1428, 0.0311, 0.4226], ["O", 0.8862, 0.0444, 0.4206], ["O", 0.948, 0.9601, 0.7985], ["Ta", 0.9894, 0.6993, 0.3725], ["O", 0.6775, 0.2314, 0.7183], ["O", 0.4921, 0.7749, 0.7009], ["O", 0.0807, 0.867, 0.739], ["O", 0.1945, 0.1965, 0.3203], ["O", 0.8131, 0.3609, 0.8742], ["O", 0.2608, 0.4937, 0.3051], ["O", 0.8036, 0.2811, 0.5747], ["O", 0.3249, 0.8254, 0.6457], ["O", 0.6567, 0.1146, 0.488], ["O", 0.2936, 0.1123, 0.5849], ["O", 0.3617, 0.3654, 0.4958], ["O", 0.625, 0.3686, 0.5153], ["O", 0.9048, 0.779, 0.4156], ["O", 0.6412, 0.0289, 0.3614], ["Ta", 0.4029, 0.9579, 0.5149], ["O", 0.2748, 0.2809, 0.6727], ["O", 0.2948, 0.4539, 0.4043], ["Ta", 0.7203, 0.7328, 0.558], ["O", 0.7818, 0.6138, 0.76], ["O", 0.1053, 0.8591, 0.6282], ["O", 0.0626, 0.0422, 0.5131], ["Ta", 0.3799, 0.6811, 0.7736], ["O", 0.3949, 0.1131, 0.4827], ["O", 0.9959, 0.592, 0.5698], ["O", 0.669, 0.8218, 0.6042], ["Ta", 0.342, 0.4743, 0.5614], ["O", 0.3647, 0.0218, 0.3511], ["O", 0.2141, 0.8456, 0.5281], ["Ta", 0.9944, 0.1459, 0.7926], ["O", 0.8098, 0.4452, 0.6561], ["Ta", 0.738, 0.2465, 0.6468], ["O", 0.1044, 0.6465, 0.3228], ["O", 0.7531, 0.87, 0.7282], ["O", 0.9248, 0.417, 0.4787], ["O", 0.2929, 0.5587, 0.5005], ["Ta", 0.9487, 0.945, 0.4546], ["O", 0.0804, 0.8784, 0.3356], ["O", 0.4422, 0.3957, 0.5932], ["O", 0.5441, 0.3768, 0.6924], ["O", 0.8078, 0.5388, 0.354], ["O", 0.5967, 0.0674, 0.2472], ["Ta", 0.2138, 0.8724, 0.6883], ["O", 0.0573, 0.1865, 0.7251], ["Ta", 0.2529, 0.6593, 0.2869], ["O", 0.8971, 0.4519, 0.7564], ["O", 0.1699, 0.5017, 0.7796], ["O", 0.9257, 0.8021, 0.5639], ["Ta", 0.1782, 0.4361, 0.8524], ["O", 0.2023, 0.2799, 0.8113], ["O", 0.8074, 0.1085, 0.7718], ["Ta", 0.8828, 0.8002, 0.7394], ["O", 0.6334, 0.3053, 0.421], ["Ta", 0.6184, 0.3941, 0.3629], ["Ta", 0.9151, 0.646, 0.6191], ["O", 0.4407, 0.6597, 0.238], ["Ta", 0.4783, 0.3028, 0.4668], ["O", 0.0449, 0.6563, 0.6779], ["Ta", 0.4174, 0.2459, 0.6373], ["O", 0.0889, 0.5151, 0.8902], ["O", 0.354, 0.6259, 0.843], ["Ta", 0.657, 0.9654, 0.7341], ["O", 0.1661, 0.3531, 0.5882], ["Ta", 0.0705, 0.539, 0.7253], ["O", 0.2585, 0.3848, 0.9074], ["Ta", 0.0985, 0.9912, 0.5778], ["Sm", 0.6553, 0.9532, 0.4382], ["Sm", 0.1188, 0.6169, 0.5005], ["O", 0.4, 0.8381, 0.3008], ["O", 0.5236, 0.878, 0.7877], ["Ta", 0.083, 0.2573, 0.6554], ["Ta", 0.4469, 0.5717, 0.4523], ["O", 0.5595, 0.3455, 0.7895], ["O", 0.2412, 0.7334, 0.7409], ["O", 0.7771, 0.8561, 0.4956], ["O", 0.6305, 0.0177, 0.665], ["O", 0.5016, 0.9362, 0.5701], ["O", 0.3858, 0.2604, 0.3877], ["O", 0.3935, 0.6335, 0.6022], ["O", 0.0855, 0.6803, 0.4242], ["O", 0.4344, 0.5546, 0.7546], ["O", 0.1797, 0.6475, 0.2213], ["O", 0.8928, 0.2116, 0.6551], ["O", 0.4242, 0.8588, 0.4647], ["O", 0.5063, 0.4633, 0.3206], ["O", 0.0317, 0.0776, 0.6199], ["O", 0.5412, 0.7304, 0.4161], ["O", 0.7257, 0.583, 0.5919], ["Sm", 0.3679, 0.3379, 0.7521], ["O", 0.5594, 0.2045, 0.6185], ["Ta", 0.6937, 0.4071, 0.7408], ["O", 0.548, 0.6183, 0.5201], ["O", 0.8655, 0.7565, 0.6713], ["Ta", 0.2186, 0.0597, 0.3596], ["O", 0.1213, 0.4436, 0.6793], ["O", 0.9867, 0.2667, 0.8457], ["O", 0.3303, 0.0684, 0.687], ["Ta", 0.3213, 0.3843, 0.3436], ["Ta", 0.5295, 0.0451, 0.3158], ["H", 0.5906, 0.999, 0.2229], ["H", 0.4646, 0.6686, 0.2018], ["H", 0.1987, 0.6106, 0.1905], ["H", 0.4777, 0.6048, 0.2532], ["H", 0.8486, 0.3029, 0.8589], ["H", 0.7382, 0.2993, 0.8967], ["H", 0.2947, 0.3229, 0.9008], ["H", 0.9856, 0.4707, 0.8929]]}, "structure_after_r2scan": {"lattice_angstrom": [[10.97, 0.0, 0.0], [-5.485, 9.5, 0.0], [0.0, 0.0, 26.186]], "sites_fractional": [["W", 0.2298, 0.7009, 0.0607], ["S", 0.8969, 0.367, 0.0009], ["S", 0.8972, 0.3679, 0.1208], ["W", 0.397, 0.0347, 0.0608], ["S", 0.0636, 0.7008, 0.0005], ["S", 0.0626, 0.7015, 0.1202], ["W", 0.2303, 0.201, 0.0611], ["S", 0.8966, 0.8676, 0.0007], ["S", 0.8971, 0.8674, 0.1207], ["W", 0.3969, 0.5338, 0.0607], ["S", 0.0631, 0.2001, 0.0012], ["S", 0.0633, 0.2008, 0.1209], ["W", 0.5635, 0.8675, 0.0606], ["S", 0.2306, 0.5346, 0.0011], ["S", 0.2305, 0.5337, 0.1205], ["W", 0.564, 0.3675, 0.0613], ["S", 0.2306, 0.0351, 0.0008], ["S", 0.2299, 0.0339, 0.1208], ["W", 0.7307, 0.7007, 0.0607], ["S", 0.3981, 0.3672, 0.0015], ["S", 0.3971, 0.3677, 0.1212], ["W", 0.8967, 0.0339, 0.061], ["S", 0.5633, 0.7003, 0.0007], ["S", 0.5638, 0.7009, 0.1202], ["W", 0.7303, 0.2007, 0.061], ["S", 0.3967, 0.8678, 0.0008], ["S", 0.3971, 0.8677, 0.1204], ["W", 0.8971, 0.5342, 0.0606], ["S", 0.564, 0.2013, 0.001], ["S", 0.5636, 0.2005, 0.121], ["W", 0.0634, 0.8678, 0.0605], ["S", 0.73, 0.5337, 0.0009], ["S", 0.7312, 0.5346, 0.1208], ["W", 0.0634, 0.3674, 0.0607], ["S", 0.7305, 0.0344, 0.0009], ["S", 0.7297, 0.0335, 0.1209], ["Ta", 0.7392, 0.2962, 0.5095], ["O", 0.5437, 0.4821, 0.4249], ["Ta", 0.4745, 0.8086, 0.6309], ["O", 0.5831, 0.2369, 0.3177], ["O", 0.1227, 0.0336, 0.4186], ["O", 0.867, 0.0448, 0.4253], ["O", 0.9353, 0.9488, 0.7991], ["Ta", 0.9719, 0.6958, 0.3702], ["O", 0.6653, 0.2103, 0.7167], ["O", 0.4769, 0.7578, 0.7008], ["O", 0.066, 0.8512, 0.7406], ["O", 0.1886, 0.1894, 0.3157], ["O", 0.8043, 0.3824, 0.8627], ["O", 0.246, 0.4851, 0.301], ["O", 0.795, 0.2804, 0.5737], ["O", 0.3041, 0.8021, 0.6465], ["O", 0.6242, 0.1046, 0.4929], ["O", 0.2934, 0.0922, 0.5815], ["O", 0.3434, 0.3502, 0.4949], ["O", 0.6035, 0.3569, 0.5154], ["O", 0.8862, 0.7789, 0.4115], ["O", 0.6307, 0.0228, 0.3653], ["Ta", 0.3805, 0.9584, 0.5196], ["O", 0.2615, 0.2608, 0.6706], ["O", 0.2803, 0.4381, 0.401], ["Ta", 0.7035, 0.7162, 0.5581], ["O", 0.7669, 0.5945, 0.7589], ["O", 0.0886, 0.8413, 0.6299], ["O", 0.0496, 0.0246, 0.5123], ["Ta", 0.3661, 0.6643, 0.7732], ["O", 0.373, 0.1001, 0.4764], ["O", 0.9825, 0.584, 0.5715], ["O", 0.6515, 0.8076, 0.6028], ["Ta", 0.3265, 0.4578, 0.561], ["O", 0.3496, 0.0085, 0.3524], ["O", 0.1857, 0.8509, 0.5317], ["Ta", 0.9795, 0.1338, 0.793], ["O", 0.7959, 0.428, 0.6573], ["Ta", 0.726, 0.2287, 0.6455], ["O", 0.0839, 0.6363, 0.3229], ["O", 0.7331, 0.8493, 0.7316], ["O", 0.9048, 0.4124, 0.4774], ["O", 0.2742, 0.5394, 0.4996], ["Ta", 0.9327, 0.9404, 0.4536], ["O", 0.0665, 0.874, 0.3331], ["O", 0.4256, 0.3773, 0.5924], ["O", 0.533, 0.3565, 0.6909], ["O", 0.7919, 0.532, 0.3523], ["O", 0.5645, 0.0244, 0.2496], ["Ta", 0.1976, 0.855, 0.6897], ["O", 0.0456, 0.174, 0.7253], ["Ta", 0.2378, 0.6536, 0.2894], ["O", 0.8839, 0.4288, 0.7561], ["O", 0.1581, 0.486, 0.7794], ["O", 0.9086, 0.7876, 0.5658], ["Ta", 0.1674, 0.4229, 0.8536], ["O", 0.1861, 0.2646, 0.814], ["O", 0.7937, 0.0944, 0.7709], ["Ta", 0.8674, 0.7836, 0.7407], ["O", 0.6237, 0.3009, 0.421], ["Ta", 0.6049, 0.3822, 0.3612], ["Ta", 0.8992, 0.633, 0.6214], ["O", 0.4474, 0.6929, 0.237], ["Ta", 0.4614, 0.2917, 0.4646], ["O", 0.0278, 0.6406, 0.6799], ["Ta", 0.4064, 0.2297, 0.6365], ["O", 0.0788, 0.5022, 0.8915], ["O", 0.3416, 0.6103, 0.8429], ["Ta", 0.6418, 0.9508, 0.7343], ["O", 0.151, 0.3379, 0.5881], ["Ta", 0.0571, 0.5204, 0.725], ["O", 0.2473, 0.371, 0.9087], ["Ta", 0.0948, 0.9688, 0.5743], ["Sm", 0.6319, 0.9401, 0.4438], ["Sm", 0.1101, 0.6168, 0.4998], ["O", 0.3892, 0.8154, 0.3127], ["O", 0.5072, 0.864, 0.7871], ["Ta", 0.068, 0.2347, 0.6539], ["Ta", 0.4256, 0.5552, 0.4516], ["O", 0.5503, 0.3233, 0.7885], ["O", 0.2268, 0.7169, 0.7413], ["O", 0.7621, 0.8402, 0.4952], ["O", 0.6148, 0.9985, 0.664], ["O", 0.4761, 0.9203, 0.5718], ["O", 0.377, 0.2522, 0.3846], ["O", 0.3781, 0.6168, 0.6015], ["O", 0.0675, 0.6834, 0.4235], ["O", 0.4206, 0.538, 0.7538], ["O", 0.1902, 0.6794, 0.223], ["O", 0.876, 0.1824, 0.6493], ["O", 0.3825, 0.8393, 0.473], ["O", 0.4979, 0.4566, 0.3193], ["O", 0.0357, 0.0633, 0.6179], ["O", 0.5078, 0.7176, 0.4169], ["O", 0.7084, 0.5682, 0.5939], ["Sm", 0.3511, 0.3139, 0.7527], ["O", 0.5487, 0.1858, 0.6171], ["Ta", 0.6847, 0.3891, 0.7397], ["O", 0.5308, 0.6034, 0.5194], ["O", 0.8519, 0.7482, 0.6723], ["Ta", 0.2068, 0.0542, 0.3576], ["O", 0.1011, 0.4215, 0.6783], ["O", 0.9717, 0.2581, 0.8447], ["O", 0.3167, 0.0516, 0.6862], ["Ta", 0.3103, 0.3781, 0.3387], ["Ta", 0.515, 0.0303, 0.3192], ["H", 0.541, 0.9386, 0.2318], ["H", 0.4472, 0.6402, 0.2074], ["H", 0.2462, 0.6874, 0.1931], ["H", 0.521, 0.6972, 0.2592], ["H", 0.8307, 0.316, 0.8487], ["H", 0.7085, 0.3273, 0.8742], ["H", 0.2736, 0.3007, 0.9027], ["H", 0.9767, 0.4667, 0.8924]]}, "definitions": "The barrier for holes is the channel's valence edge less the insulator's, and that for electrons is the insulator's conduction edge less the channel's. By our own rule, the glass's valence edge passes over one filled level for every 20 anions, which in oxides usually puts it 0.2 to 0.7 eV under the highest, and with nitrogen can put it further. Its conduction edge passes over up to as many empty levels that are spread over fewer than ten atoms.", "run_times": ["r²SCAN and HSE06 on the channel in our DFT code, 2 runs (3 to 12 atoms): 22 to 28 s each on 16 vCPUs (AMD EPYC, Intel Xeon).", "melt, quench and vibrations of the glass with PET-MAD, 6 runs (102 atoms): 1,715 to 2,418 s each on 4 vCPUs (AMD EPYC).", "r²SCAN relaxation of the glass in our DFT code, 6 runs (102 atoms): 250 to 516 s each on 16 vCPUs (AMD EPYC, Intel Xeon).", "levels of the glass in our DFT code, once with HSE06 and twice with dielectric-dependent PBE0, 6 runs (102 atoms): 305 to 469 s each on 16 vCPUs (AMD EPYC, Intel Xeon).", "melt and quench of the film with PET-MAD, 16 runs (114 atoms): 1,420 to 2,032 s each on 4 vCPUs (AMD EPYC).", "relaxation of the sheet on the film with PET-MAD and D3, 16 runs (150 atoms): 316 to 597 s each on 4 vCPUs (AMD EPYC).", "r²SCAN+rVV10 relaxation of the stack in our DFT code, 16 runs (150 atoms): 61 to 243 s each on 16 vCPUs (AMD EPYC, Intel Xeon)."]}